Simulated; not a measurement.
{"formula": "Pt2GaGe", "space_group": "Pmmn", "property": "Bader charges", "method": {"name": "r²SCAN, with Bader's analysis of the density", "program": "our DFT code", "known_error": "In our tests on over 100 crystals, our DFT code's and VASP's mean charges of an element differed by 0.01 e in the median, and by about 0.3 e at most, in perchlorates, where our DFT code's match a calculation with all the electrons."}, "notes": ["A Bader charge is not an oxidation state: in a salt it's usually smaller, and in an alloy it also counts how the atoms share the space.", "Our own script averages the atoms' charges, and gives any maximum of the density on a bond between two like atoms of a non-metal or metalloid to those atoms.", "Electrons between the atoms, as in an electride, count as an atom's unless the density has a maximum there.", "The values leave out spin–orbit coupling."], "values": {"mean_charges_e": {"Pt": -0.74, "Ga": 0.79, "Ge": 0.7}, "mean_basin_volumes_Å3": {"Pt": 20.6, "Ga": 12.9, "Ge": 13.8}}, "structure": {"origin_choice": 2, "cell": {"a": 3.811, "b": 5.403, "c": 6.605}, "sites": [["Pt", "4e", 0.25, 0.5009, 0.2435], ["Ga", "2a", 0.25, 0.25, 0.5791], ["Ge", "2b", 0.25, 0.75, 0.9118]], "relaxed_in": "r²SCAN", "starting_structure": "a calculated one from the Alexandria database"}, "ground_state": {"method": "r²SCAN", "program": "our DFT code", "energy_above_hull_meV_per_atom": 33, "magnetic_order": "none"}, "notes_on_the_results": {"notes": ["The remaining notes are on the crystal's structure and ground state.", "The crystal's relaxation began in space group P2_1/m with 8 atoms in the primitive cell, and ended within 0.03 Å of the higher symmetry of space group Pmmn.", "The crystal lies 33 meV per atom above another structure of this formula, one built by analogy with a form of Pt₂GeSi, in space group P2_1/m."]}, "run_times": {"this_property": ["Our DFT code, r²SCAN single point with Bader charges (8 atoms, 640 k-points): 12 s on 16 vCPUs (AMD EPYC)."]}}